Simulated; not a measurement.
{"formula": "P2O5", "space_group": "Pnma", "property": "point defect", "of": {"defect": "interstitial Cu"}, "method": {"name": "DD-RSH-CAM supercell at one k-point, with the atoms held where r²SCAN+rVV10 left them after a search in PBEsol, and corrected for its size", "program": "VASP 6.6.1, with our DFT code for the band gap and the permittivities, and pydefect 0.10.1 for the correction"}, "notes": ["Charges from +3 to −3 were calculated, in a supercell of 112 atoms whose images lie 11.5 Å apart. There, at one mean-value k-point, away from Γ, VASP relaxed 21 defect structures with PBEsol, and then, with r²SCAN+rVV10, the best at each charge that the defect held. A relaxation stops, often at its first step in the second functional, once it is predicted to gain under 4 meV more in the first or 8 meV in the second, and that gain is counted. One that runs out of steps may have up to 50 meV left. The size correction (after Kumagai and Oba) uses a static permittivity of 4.0 to 7.3 by axis.", "The study in r²SCAN has these doubts. A charge more negative than −1 would be unusual for this defect, and isn't counted. Its last electrons may be trapped on the host's atoms beside it. Whether a charge more negative than −1 is stable isn't known, since that turns on an energy that this method can't give. The hybrid ran only on its structures, so a level beside a charge of −3 isn't settled here either.", "Each charge's spin was chosen at a k-point that splits degenerate levels, and in PBEsol unless another came close there, so a higher one may be the true one. Only its likeliest places were calculated, so a lower one may have been missed. Only the nearest neighbours are listed, so longer bonds may be left out.", "In our tests on nine oxides of Zn, Cd or main-group metals, DD-RSH-CAM's gap was always wider than the measured one, by 0.7 eV on average. So this gap may be too wide, and levels may lie nearer one edge or both than is given.", "The remaining notes are on the crystal's structure and ground state.", "The gap in r²SCAN+rVV10 is typically 20 to 30% too narrow, by our tests."], "caution": "Some of these results are doubtful; see the notes after them.", "structure": {"cell": {"a": 9.1, "b": 4.899, "c": 7.108}, "sites": [["P", "4c", 0.0943, 0.25, 0.1581], ["P", "4c", 0.2619, 0.25, 0.7972], ["O", "4c", 0.1425, 0.25, 0.6635], ["O", "4c", 0.2257, 0.25, 0.0146], ["O", "4c", 0.4443, 0.25, 0.4133], ["O", "8d", 0.1299, 0.0017, 0.2905]], "relaxed_in": "r²SCAN+rVV10", "starting_structure": "a measured one from the Crystallography Open Database"}, "values": {"host_band_gap_eV": 10.22, "stable_charges": [2, 1, -1], "further_charges_may_be_stable": true, "transition_levels": [{"charges": "+2/+1", "above_valence_band_eV": 4.42, "below_conduction_band_eV": 5.81}, {"charges": "+1/-1", "above_valence_band_eV": 6.98, "below_conduction_band_eV": 3.25}]}, "ground_state": {"method": "r²SCAN+rVV10", "program": "our DFT code", "energy_above_hull_meV_per_atom": 0, "magnetic_order": "none"}, "notes_on_the_results": {"notes": ["VASP then ran DD-RSH-CAM on seven of the defect's structures and on the perfect cell, with the atoms held. Those are the states that were stable in r²SCAN or might become so, with any other spin that lay lowest in PBEsol but that neither of the two could hold, and the hybrid hasn't tested any other charge. The valence-band top is the perfect cell's highest level, moved by r²SCAN's step from its k-point to the true top, and the gap of 10.2 eV is DD-RSH-CAM's by our DFT code. DD-RSH-CAM's share of exact exchange falls from 100% at short range to 38% at long range, which is the inverse of the crystal's electronic permittivity, and is half way between at 0.3 Å.", "As the Fermi level rises through the gap, the defect's charge seems to go from +2 to +1, then −1, then −3. (+2/+1) lies 4.42 eV above the valence-band top and 5.81 eV below the conduction-band bottom. (+1/−1) lies 6.98 eV above the valence-band top and 3.25 eV below the conduction-band bottom. It takes more than one electron at once (negative U), and there the charge 0 lies 1.11 eV higher. (−1/−3) isn't settled, and came out 8.11 eV above the valence-band top and 2.12 eV below the conduction-band bottom. It takes more than one electron at once (negative U), and there the charge −2 lies 0.46 eV higher.", "Counting from the valence-band top, the study from r²SCAN+rVV10's energies, in HSE06's gap of 7.4 eV, has (+2/+1) at 1.89 eV; (+1/−1) at 4.93 eV; (−1/−3) at 5.71 eV. That puts (+2/+1) 5.54 eV, (+1/−1) 2.51 eV and (−1/−3) 1.73 eV below HSE06's conduction-band bottom. Not all of that study's levels are settled.", "At a charge of +1, it has 4 O at 1.99 to 2.13 Å. At a charge of +2, with one unpaired electron and 88% of the atoms' spin on one Cu, it has 4 O at 1.93 to 1.98 Å. At a charge of −1, it has 3 O at 2.04 to 2.23 Å and 1 P at 2.29 Å, and one O atom has moved 1.0 Å away from it. At a charge of −3, it has 1 O at 1.93 Å and 2 P at 2.08 to 2.19 Å, and 3 O atoms have moved 0.9 to 1.2 Å away from it.", "At a charge of −2, DD-RSH-CAM leaves a force of 3.0 eV/Å, net of any in the perfect cell, on an atom of a localised state that misses being stable by 0.46 eV, so that state might gain up to some tenths of an eV by relaxing.", "At a charge of +1 at least one starting structure didn't settle, or rearranged the whole cell, and is left out. Where Cu has a partly filled d or f shell, its levels are less sure, since its structures and spins come from semilocal functionals, and a hybrid too can misplace such a shell."], "on_the_method": {"known_error": "This sort of defect wasn't checked systematically, but donors' levels deeper than 0.1 eV were 0.4 eV from measured ones on average, and anion vacancies' 0.2 eV."}}, "run_times": {"this_property": ["Our DFT code, r²SCAN DFPT permittivity and Born charges with their ground state (28 atoms, 36 k-points, further k-points of its own for the field's response): 15 s on 16 vCPUs (AMD EPYC).", "Our DFT code, RPA@r²SCAN dielectric matrix at one q-point with its ground state (28 atoms, 2 k-points, 1,322 empty bands, 150 eV screening cutoff): 39 s on 16 vCPUs (Intel Xeon).", "Our DFT code, DD-RSH-CAM single point (28 atoms, 16 k-points): 55 s on 16 vCPUs (AMD EPYC).", "Our DFT code, DD-RSH-CAM's screened stand-in single point with band energies (28 atoms, 16 k-points, bands at 2 k-points): 71 s on 16 vCPUs (AMD EPYC).", "Our DFT code, r²SCAN single point, 2 runs (28 atoms): 11 s (36 k-points) and 23 s (120 k-points) on 4 vCPUs (Intel Xeon 6975P-C).", "Our DFT code, r²SCAN single point with band energies, 3 runs (28 atoms): from 11 s (72 k-points, bands at 4 k-points) to 34 s (36 k-points, bands at 65 k-points) on 4 vCPUs, summing to 62 s.", "Our DFT code, HSE06 single point with band energies (28 atoms, 16 k-points, bands at 2 k-points): 65 s on 16 vCPUs (AMD EPYC).", "Our DFT code, r²SCAN DFPT Γ-point phonons, permittivity and Born charges with their ground state (28 atoms, 36 k-points, further k-points of its own for the field's response): 40 s on 16 vCPUs (AMD EPYC).", "pydefect, finite-size charge corrections, 31 runs: 2 to 4 s each on 4 vCPUs (AMD EPYC), summing to 82 s.", "Its runs, timed or not, include those on the perfect crystal, and the semilocal search for the defect's structures."]}}